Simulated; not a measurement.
{"material": "amorphous Si₅₁Al₃₉Zr₁₀ oxynitride with 39% N", "family": "silicate glasses and oxynitrides", "design": {"base": "Si", "second": "Al", "second_percent": 39, "third": "Zr", "third_percent": 10, "fourth": null, "fourth_percent": 0, "nitrogen": 39}, "nominal_atomic_percent": {"Al": 15.54, "N": 23.46, "O": 36.7, "Si": 20.32, "Zr": 3.98}, "method": "The learned potential PET-MAD-S 1.6 cooled 6 melts of about 100 atoms (starting temperature 3900 to 4200 K) at 86 to 92 K/ps, with its pressure corrected to DFT's, to 45% of their starting temperature, and then to 300 K in a few ps. r²SCAN+rVV10 then relaxed each glass's atoms and volume at 0 K. Springs kept the hot anions from pairing. So fast a quench leaves more disorder than a real glass has, and the composition may really crystallise or unmix. VASP then calculated the cells in r²SCAN+rVV10 at one k-point, without spin. A cell counts as relaxed if no force is over 0.15 eV/Å. A learned potential proposes how the ions follow a strain or a field, and directions in which it slides are pinned. That can leave one cell's modulus a fifth too high. The moduli are Voigt's averages, an upper bound. Neighbours are counted within 1.32 times the cation's usual distance to its three nearest anions, and their means are over the cations. The mean bond length averages each kind of bond's median. The formation energy is from the elements' crystals and molecules, whose runs had their own cutoff and k-meshes, with no correction. The electrons' responses are plain r²SCAN's. The spectrum is of independent electrons on a finer mesh, with the empty bands raised by HSE06's shift. Tauc's line is fitted where α is 30,000 to 200,000 per cm, and no gap is given where it ends well below the cells' lowest transitions. The index is at 633 nm, from ε∞ in a finite field, with that spectrum's dispersion.", "check_against_measurements": {"summary": "Against measurements on dense films and bulk glasses of oxides and oxynitrides, this method's mean error, and its root-mean-square error in a change, were: density 1% low and 5% (45 cases); Young's modulus 18% low and 21% (29 cases); index 1% high and 3% (34 cases); dielectric constant κ 3% low and 37% (76 cases); Tauc gap 13% low and 23% (31 cases, and 1 with no value). Over amorphous materials of all sorts, they were 1% high and 2% for 50 bond lengths, and 1% high and 13% for 53 coordination numbers. No formation energy or thermal conductivity was compared.", "properties": {"density": {"bar": "met", "least_change_taken_as_resolved": "12%"}, "Young's modulus": {"bar": "missed, with an error in a change of 21% (23% among films), against a bar of 11% and 64% for predicting no change", "least_change_taken_as_resolved": "26%"}, "refractive index": {"bar": "missed, with an error in a change of 4.1% among films, against a bar of 3.5% and 19% for predicting no change", "least_change_taken_as_resolved": "7%"}, "dielectric constant κ": {"bar": "missed, with an error in a change of 37% (45% among films), against a bar of 15% and 90% for predicting no change", "least_change_taken_as_resolved": "57%"}, "Tauc gap": {"bar": "missed, with an error in a change of 23%, against a bar of 9% and 39% for predicting no change", "least_change_taken_as_resolved": "26%"}, "mean bond length": {"bar": "missed, with an error in a change of 2.7% among films, against a bar of 2% and 22% for predicting no change", "least_change_taken_as_resolved": "4%"}, "mean coordination number": {"bar": "missed, with an error in a change of 13% (15% among films), against a bar of 10% and 69% for predicting no change", "least_change_taken_as_resolved": "17%"}}}, "density_g_per_cm3": {"mean": 3.22, "standard_error": 0.018, "cells": 6}, "youngs_modulus_gpa": {"mean": 151.771, "standard_error": 5.197, "cells": 6}, "refractive_index": {"mean": 1.852, "standard_error": 0.004, "cells": 4}, "static_dielectric_constant": {"mean": 8.889, "standard_error": 0.158, "cells": 4}, "tauc_gap_ev": {"mean": 4.055, "standard_error": 0.15, "cells": 4}, "mean_coordination": {"mean": 4.331, "standard_error": 0.021, "cells": 6}, "mean_bond_length_angstrom": {"mean": 1.815, "standard_error": 0.004, "cells": 6}, "formation_energy_ev_per_atom": {"mean": -2.3, "standard_error": 0.01, "cells": 6}, "reuss_lower_bound_on_youngs_modulus_gpa": 142.625, "neighbours": {"Al": {"N": {"number": 1.806, "median_distance_angstrom": 1.875}, "O": {"number": 2.527, "median_distance_angstrom": 1.829}}, "N": {"Al": {"number": 1.191, "median_distance_angstrom": 1.875}, "Si": {"number": 1.695, "median_distance_angstrom": 1.718}, "Zr": {"number": 0.426, "median_distance_angstrom": 2.177}}, "O": {"Al": {"number": 1.068, "median_distance_angstrom": 1.829}, "Si": {"number": 1.141, "median_distance_angstrom": 1.644}, "Zr": {"number": 0.373, "median_distance_angstrom": 2.194}}, "Si": {"N": {"number": 1.959, "median_distance_angstrom": 1.718}, "O": {"number": 2.057, "median_distance_angstrom": 1.644}}, "Zr": {"N": {"number": 2.5, "median_distance_angstrom": 2.177}, "O": {"number": 3.417, "median_distance_angstrom": 2.194}}}, "spectrum": {"note": "Near and below the gap it includes the defect states that so fast a quench leaves.", "photon_energy_ev": [3.1, 3.6, 4.1, 4.6, 5.1, 5.6, 6.1, 6.6, 7.1], "epsilon_2": [0.0, 0.0, 0.004, 0.122, 0.338, 0.591, 0.808, 1.21, 1.74]}, "notes_on_the_results": {"remarks": ["HSE06's highest filled and lowest empty levels at Γ, which may be a defect's, lie 4.65, 4.10, 4.19, 4.45 eV apart in the cells. It puts the six levels on each side of the gap 1.01 eV further apart, on average, than r²SCAN does.", "Tauc's line is fitted to the cells' mean r²SCAN spectrum of independent electrons, raised by that much, where α is 30,000 to 200,000 cm⁻¹. α first reaches 10,000 cm⁻¹ at 4.55 eV and 100,000 cm⁻¹ at 5.85 eV.", "The cells' own indices are 1.850, 1.841, 1.857, 1.862, and those cells' mean density is 3.197 g/cm³."]}, "run_times": ["melt and quench on the learned potential PET-MAD-S 1.6 (with VASP's single points, to correct its pressure), 6 runs (98 to 103 atoms): 4,060 to 6,754 s each on 4 vCPUs (AMD EPYC, Intel Xeon).", "r²SCAN+rVV10 relaxation in VASP, 6 runs (98 to 103 atoms): 163 to 332 s each on 16 vCPUs (AMD EPYC, Intel Xeon).", "r²SCAN response to a field in VASP, 4 runs (98 to 103 atoms): 1,233 to 1,425 s each on 16 vCPUs (AMD EPYC).", "r²SCAN+rVV10 force constants in VASP, 4 runs (98 to 103 atoms): 550 to 678 s each on 16 vCPUs (AMD EPYC).", "r²SCAN+rVV10 elastic constants in VASP, 6 runs (98 to 103 atoms): 536 to 853 s each on 16 vCPUs (AMD EPYC, Intel Xeon).", "HSE06 levels in VASP, 4 runs (98 to 103 atoms): 96 to 157 s each on 16 vCPUs (AMD EPYC, Intel Xeon).", "r²SCAN optical spectrum in VASP, 4 runs (98 to 103 atoms): 351 to 650 s each on 16 vCPUs (AMD EPYC, Intel Xeon)."]}